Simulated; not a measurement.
{"formula": "LaPdO3", "space_group": "Pnma", "property": "plasma frequency and Fermi velocity", "method": {"name": "r²SCAN", "program": "The DFT code and BoltzTraP2 26.3.1", "known_error": "In our tests on 28 metals, its plasma frequencies missed the measured ones by 13% in the median and were mostly too high, most of all in the magnets Fe and FeSn, at 1.7 and 2.6 times the measured."}, "notes": ["BoltzTraP2 interpolated the bands from 354 irreducible k-points. The sums over the Fermi surface are at 300 K, without spin–orbit coupling. The plasma frequency is Drude's, unscreened. All electrons are taken to have one mean free path λ, which isn't calculated. Correlations that make electrons heavier are left out."], "values": {"plasma_frequency_eV": 3.32, "rms_fermi_velocity_1e5_m_per_s": 4.12, "resistivity_times_mean_free_path_1e-16_ohm_m2": 19.3, "lowest_plasma_frequency_eV": 1.94, "highest_plasma_frequency_eV": 3.92, "resistivity_times_mean_free_path_along_best_axis_1e-16_ohm_m2": 14.0, "resistivity_times_mean_free_path_along_worst_axis_1e-16_ohm_m2": 50.0}, "structure": {"cell": {"a": 5.919, "b": 7.805, "c": 5.632}, "sites": [["La", "4c", 0.0633, 0.25, 0.4833], ["Pd", "4a", 0, 0, 0], ["O", "4c", 0.467, 0.25, 0.6017], ["O", "8d", 0.2031, 0.5482, 0.6996]], "relaxed_in": "r²SCAN", "starting_structure": "a measured one from the Crystallography Open Database"}, "ground_state": {"method": "r²SCAN", "program": "dft", "energy_above_hull_meV_per_atom": 41, "magnetic_order": "none"}, "notes_on_the_results": {"notes": ["The plasma frequency is 3.92 eV along a, 3.72 along c and 1.94 along b, with a root mean square of 3.32.", "The resistivity times λ is 14.0 × 10⁻¹⁶ Ω m² along a, 15.6 along c and 50.0 along b, with a harmonic mean of 19.3."]}, "run_times": {"this_property": ["r²SCAN single point with band energies, 5 runs (20 atoms, 200 k-points): from 13 s (bands at 60 k-points) to 37 s (bands at 354 k-points) on 16 vCPUs (AMD EPYC), summing to 2.1 min.", "BoltzTraP2, band interpolation and Boltzmann transport, 3 runs (20 atoms, 4 bands): from 2 s (60 irreducible k-points) to 3 s (354 irreducible k-points) on 4 vCPUs (AMD EPYC), summing to 7 s.", "Together these used 34 vCPU-minutes."]}}